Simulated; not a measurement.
{"formula": "In2S3", "space_group": "Imm2", "property": "Bader charges", "method": {"name": "r²SCAN+rVV10, with Bader's analysis of the density", "program": "our DFT code", "known_error": "In our tests on over 100 crystals, our DFT code's and VASP's mean charges of an element differed by 0.01 e in the median, and by about 0.3 e at most, in perchlorates, where our DFT code's match a calculation with all the electrons."}, "notes": ["Sites are numbered by element in the order of the structure's list, and are given only where an element's atoms differ by 0.05 e or more.", "A Bader charge is not an oxidation state: in a salt it's usually smaller, and in an alloy it also counts how the atoms share the space.", "Our own script averages the atoms' charges, and gives any maximum of the density on a bond between two like atoms of a non-metal or metalloid to those atoms.", "The remaining notes are on the crystal's structure and ground state.", "The gap in r²SCAN+rVV10 is typically 20 to 30% too narrow, by our tests."], "structure": {"cell": {"a": 3.944, "b": 11.964, "c": 5.482}, "sites": [["In", "4d", 0, 0.1565, 0], ["S", "2a", 0, 0, 0.2718], ["S", "4d", 0, 0.3409, 0.2165]], "relaxed_in": "r²SCAN+rVV10", "starting_structure": "a calculated one from the Alexandria database"}, "values": {"mean_charges_e": {"In": 1.32, "S": -0.88}, "charges_of_unlike_sites_e": {"S1": -0.84, "S2": -0.9}, "mean_basin_volumes_Å3": {"In": 18.9, "S": 30.5}}, "ground_state": {"method": "r²SCAN+rVV10", "program": "our DFT code", "energy_above_hull_meV_per_atom": 69, "magnetic_order": "none"}, "notes_on_the_results": {"notes": ["The remaining notes are on the crystal's structure and ground state.", "The crystal lies 69 meV per atom above another structure of this formula, a measured one (COD 4000813) in space group I4_1/amd."]}, "run_times": {"this_property": ["Our DFT code, r²SCAN+rVV10 single point with Bader charges (5 atoms, 320 k-points): 16 s on 4 vCPUs (AMD EPYC)."]}}